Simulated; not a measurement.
{"property": "formation energy and charge levels of a defect in a 2D semiconductor or insulator", "host": "monolayer SnSe₂ (1T)", "formula": "SnSe2", "defect": "an interstitial of N inside the layer", "symbol": "N_i", "series": ["Interstitials in monolayer SnSe₂, with what is put in changing", "Monolayers with N as an interstitial, with the host changing"], "method": "Plane-wave PAW DFT in our DFT code, on a free-standing monolayer that repeats only in its plane, with no symmetry and no vibrations. r²SCAN+rVV10 made 85 rough relaxations in a cell of 36 sites at one k-point, from different sites, remade bonds, random moves and net spins, and from the lowest neutral shapes among 120 relaxations in the learned potential PET-MAD and in another. r²SCAN+rVV10 relaxed the lowest few at each charge in the main cell of 108 sites at Γ, and HSE06, which has no dispersion here, relaxed the lowest few of those, and each charge's shape at the next. r²SCAN+rVV10 also tried HSE06's lowest. rev-vdW-DF2 relaxed only r²SCAN+rVV10's lowest, or failing that HSE06's. Each of these three functionals has its own lattice, which is held. Forces were brought under 0.025 eV/Å. The charges from −2 to +2 were tried. The screened hybrid is a single point on HSE06's structure. It is r²SCAN with a share of exact exchange that follows the sheet's calculated screening, from 10% at short range to 100% at long range. Spin–orbit coupling is only in the values that name it, which are single points with any moment along the normal. Each listed charge's lowest state in the main cell was tested by our DFT code's search for lower electronic states. A charged cell is corrected to a lone defect by our own form of the dielectric-slab correction (after Komsa and others, Phys. Rev. X 4, 031044), with r²SCAN+rVV10's static polarisabilities and the far atoms' potentials.", "lab_check_and_known_error": "This kind missed its lab check for levels, sites and ionisation energies, and passed it for the type of doping. The levels were measured by tunnelling in Mo and W dichalcogenides on substrates, while these sheets are free, and are themselves uncertain by 0.1 to 0.35 eV. With spin–orbit shifts added, HSE06's one-electron levels missed 21 measured depths by 0.30 eV on average (14% of the gap, against a mark of 10%), mostly by being shallower, and ordered 87% of clearly different pairs rightly. Its charge transition levels missed 12 by 0.29 eV (15%), the screened hybrid's by 0.27 (14%), and both ordered only 55% rightly. HSE06 had the measured type of doping in 24 of 26 cases, and the site, shape or spin in 10 of 14, some of them measured on thicker crystals, and two hosts' ionisation energies missed by 3% on average. Before doubtful measurements were set aside those were 25 of 29, 10 of 15 and, for three hosts, 6%. No formation energy was checked against a measurement. In r²SCAN+rVV10, and mostly in Mo and W dichalcogenides, a cell about twice as large moved formation energies and levels by 0.02 eV on average (under 1% of the mean energy or gap), though a shallow carrier's can move by 0.2. In that functional VASP repeated 49 formation energies to 0.02 eV on average (0.7% of their mean size), and 99 levels to under 0.01 eV (0.3% of the gap). In 59 cases from across this kind, a search with three times the starts found an HSE06 state that was over 0.1 eV lower (4% of a typical gap) at 10 of 195 charges, by up to 0.85 eV, though at none in a Mo or W dichalcogenide.", "definitions": "A defect counts as named while its guests stay near their sites and no other atom leaves its own by most of a bond. Other defects of the same atoms, such as swaps, weren't searched in full. Charge transition levels are thermodynamic, between the lowest shapes and spins found at each charge, and include the weakly screened energy of charging a sheet in vacuum. Of the band gaps, only the screened hybrid's and G₀W₀'s have that energy too, so a level just beyond another method's edge (a negative depth) can be inside a free sheet's gap. The screened hybrid's depths can be a few tenths of an eV too large, as its gap is mostly wider than G₀W₀'s and lacks spin–orbit coupling. A substrate or a dielectric would narrow the gap, and make donors and acceptors shallower. A carrier spreads over the cell if its mean weight on the outer half of the atoms is over 60% of that on all. A charge that is only such a carrier isn't counted, and a method that doesn't hold a charge has no value for its levels. A defect that is positive at mid-gap acts as a donor, and one that is negative as an acceptor, while a neutral one may still be a deep trap. There two charges are given where a level lies within 0.1 eV, and a neutral defect's spread carrier counts as given up. The screening length is 2π times the in-plane polarisability. One-electron levels are Kohn–Sham eigenvalues above that method's valence band, aligned by the far atoms with no charge correction. They're among the ten bands on either side of the last filled one, less those that spread over the cell. Without spin or spin–orbit coupling each holds two electrons. HSE06's solid reservoirs have r²SCAN+rVV10's cells, which are scaled to its own minimum unless they hold layers, chains or molecules. In a limit that is rich in one of the host's elements, the monolayer sets the other's, and no further compound is considered. A method in which the monolayer is unstable against its elements has no such limits. Heights count from the bent sheet, and nearest atoms are in Å from the defect's middle, with z along the normal. Moments are Hirshfeld's. A small v is a vacancy.", "notes": ["In HSE06 and r²SCAN+rVV10 neutral N_i is metastable, since the same atoms are lower as another defect, which is described at the end. No barrier between them was calculated, and no other neutral value is of that form.", "N_i(+2) is counted, in r²SCAN+rVV10 and the runs that start from it, with another shape. There: One N lies 1.27 Å from the sheet's middle plane, bridging two atoms, with 2 Se at 1.83 Å and 1 Sn at 2.12 Å. Of the host's atoms, these have drawn apart: Se–Sn from 2.71 to 3.25 Å, Se–Sn from 2.71 to 3.30 Å and Se–Sn from 2.71 to 3.36 Å (×2). The sheet bends by 0.2 Å across the cell.", "At the charge -2, r²SCAN+rVV10 didn't hold a further electron at the defect.", "In the screened hybrid the charge +2 isn't listed as stable, since it's the lowest only at Fermi levels where the perfect sheet itself traps carriers, or within 0.05 eV of those."], "host_values": {"lattice_constants_Å": {"HSE06": [3.823], "r²SCAN+rVV10": [3.815], "rev-vdW-DF2": [3.848]}, "bonds_in_HSE06_Å": {"Sn–Se": [2.7]}, "band_gap_eV": {"HSE06": 1.52, "screened hybrid": 2.36, "r²SCAN+rVV10": 1.1, "rev-vdW-DF2": 0.71, "r²SCAN+rVV10 with spin–orbit coupling": 1.08, "G₀W₀ from r²SCAN, on HSE06's structure": 2.19}, "valence_band_from_the_vacuum_eV": {"HSE06": -6.58, "screened hybrid": -7.05, "r²SCAN+rVV10": -6.34, "rev-vdW-DF2": -6.17, "r²SCAN+rVV10 with spin–orbit coupling": -6.29}, "static_screening_length_in_r²SCAN+rVV10_Å": 57.8, "carriers_trapped_by_the_perfect_sheet": {"about": "In the same cells and methods, the sheet with no defect was searched for a pair of holes or of electrons that traps itself, from joined atoms and broken bonds, and in HSE06 for a single carrier, from a few distortions. A positive depth means that they are lower trapped than in the band, and a negative one that the state is metastable. No barrier to trapping was calculated, and none of this was checked against a measurement.", "states": [{"carriers": "two holes", "structure_in_HSE06": "Of the host's atoms, these have drawn together: Se–Se from 3.82 to 2.39 Å. Of the host's atoms, these have drawn apart: Se–Sn from 2.70 to 3.85 Å (×2). The sheet bends by 0.2 Å across the cell.", "transition": "(+2/0)", "above_the_valence_band_eV": {"HSE06": -0.08, "screened hybrid": 0.24, "r²SCAN+rVV10": -0.44}}]}, "formation_energy_eV_per_formula_unit": {"HSE06": -1.22, "r²SCAN+rVV10": -1.11, "rev-vdW-DF2": -0.81}}, "formation_energy_when_neutral_eV": {"caution": "Some of these results are doubtful; see the notes after them.", "from N₂ gas": {"HSE06": 2.63, "r²SCAN+rVV10": 2.28, "rev-vdW-DF2": 2.07}, "notes_on_the_results": {"caution": ["At the charge 0 the same atoms were 0.1 eV lower as another defect, in HSE06, which isn't counted."]}}, "energy_released_as_the_free_neutral_atom_joins_the_sheet_eV": {"HSE06": 2.28, "r²SCAN+rVV10": 2.51, "rev-vdW-DF2": 3.09}, "charge_with_the_Fermi_level_at_mid_gap": {"HSE06": "0", "screened hybrid": "0", "r²SCAN+rVV10": "0", "rev-vdW-DF2": "0"}, "charges_stable_within_the_gap": {"HSE06": [1, 0, -1], "screened hybrid": [1, 0, -1]}, "charge_transition_levels": [{"transition": "(+2/+1)", "caution": "Some of these results are doubtful; see the notes after them.", "from_the_vacuum_eV": {"HSE06": -6.76, "screened hybrid": -6.81, "r²SCAN+rVV10": -6.75, "rev-vdW-DF2": -6.72, "r²SCAN+rVV10 with spin–orbit coupling": -6.74}, "above_the_valence_band_eV": {"HSE06": -0.18, "screened hybrid": 0.23, "r²SCAN+rVV10": -0.41, "rev-vdW-DF2": -0.54, "r²SCAN+rVV10 with spin–orbit coupling": -0.44}, "below_the_conduction_band_eV": {"HSE06": 1.71, "screened hybrid": 2.13, "r²SCAN+rVV10": 1.52, "rev-vdW-DF2": 1.26, "r²SCAN+rVV10 with spin–orbit coupling": 1.52}, "notes_on_the_results": {"caution": ["In HSE06 and the screened hybrid the perfect sheet's own level for trapped holes is deeper than this one or within 0.2 eV of it, so in this step the defect holds them little better, if at all. At the charge +2, r²SCAN+rVV10 has another shape or spin than HSE06, and rev-vdW-DF2 starts from that. At the charge +2 the same atoms were 0.2 eV lower as another defect, in r²SCAN+rVV10's rough search, which isn't counted. At the charge +1 the same atoms were 0.5 eV lower as another defect, in r²SCAN+rVV10's rough search, which isn't counted."]}}, {"transition": "(+1/0)", "caution": "Some of these results are doubtful; see the notes after them.", "from_the_vacuum_eV": {"HSE06": -6.06, "screened hybrid": -6.29, "r²SCAN+rVV10": -6.33, "rev-vdW-DF2": -6.2, "r²SCAN+rVV10 with spin–orbit coupling": -6.32}, "above_the_valence_band_eV": {"HSE06": 0.51, "screened hybrid": 0.75, "r²SCAN+rVV10": 0.01, "rev-vdW-DF2": -0.02, "r²SCAN+rVV10 with spin–orbit coupling": -0.02}, "below_the_conduction_band_eV": {"HSE06": 1.01, "screened hybrid": 1.61, "r²SCAN+rVV10": 1.09, "rev-vdW-DF2": 0.74, "r²SCAN+rVV10 with spin–orbit coupling": 1.1}, "notes_on_the_results": {"caution": ["At the charge +1 the same atoms were 0.5 eV lower as another defect, in r²SCAN+rVV10's rough search, which isn't counted. At the charge 0 the same atoms were 0.1 eV lower as another defect, in HSE06, which isn't counted."]}}, {"transition": "(0/-1)", "caution": "Some of these results are doubtful; see the notes after them.", "from_the_vacuum_eV": {"HSE06": -5.54, "screened hybrid": -5.58, "r²SCAN+rVV10": -5.55, "rev-vdW-DF2": -5.63, "r²SCAN+rVV10 with spin–orbit coupling": -5.54}, "above_the_valence_band_eV": {"HSE06": 1.04, "screened hybrid": 1.46, "r²SCAN+rVV10": 0.78, "rev-vdW-DF2": 0.55, "r²SCAN+rVV10 with spin–orbit coupling": 0.75}, "below_the_conduction_band_eV": {"HSE06": 0.48, "screened hybrid": 0.9, "r²SCAN+rVV10": 0.32, "rev-vdW-DF2": 0.16, "r²SCAN+rVV10 with spin–orbit coupling": 0.32}, "notes_on_the_results": {"caution": ["At the charge 0 the same atoms were 0.1 eV lower as another defect, in HSE06, which isn't counted."]}}], "agreement_of_the_methods": "HSE06, r²SCAN+rVV10 and rev-vdW-DF2 agree on the sign of the formation energy from the elements, and span 0.56 eV, or 21% of the largest. HSE06, screened hybrid, r²SCAN+rVV10 and rev-vdW-DF2 agree on its charge at mid-gap. From the vacuum, the 4 functionals' (+2/+1) levels span 0.09 eV, or 6% of HSE06's gap. From the vacuum, the 4 functionals' (+1/0) levels span 0.27 eV, or 18% of HSE06's gap. From the vacuum, the 4 functionals' (0/-1) levels span 0.09 eV, or 6% of HSE06's gap.", "states": [{"charge": 2, "method": "HSE06", "net_spin_μB": 1, "structure": "One N lies 1.36 Å from the sheet's middle plane, bridging two atoms, with 2 Se at 1.81 and 1.83 Å and 1 Sn at 2.12 Å. Of the host's atoms, these have drawn apart: Se–Sn from 2.70 to 3.34 Å, Se–Sn from 2.70 to 3.38 Å and Se–Sn from 2.70 to 3.77 Å. The sheet bends by 0.2 Å across the cell.", "largest_moments_μB": ["N 0.34", "Se 0.22", "Se 0.11", "Se 0.07"], "Bader_charges_e": ["N -1.18"], "one_electron_levels_in_the_gap_eV": {"HSE06": ["0.08: up, filled, 83% on Se, 8% on N, 8% on Sn", "1.08: down, empty, 62% on Se, 22% on N, 16% on Sn"], "r²SCAN+rVV10 with spin–orbit coupling": ["0.55: empty"]}, "charge_correction_eV": 2.21, "nearest_atoms": ["N 0.00 0.00 -1.27", "Se -1.29 1.04 -1.99", "Se 0.41 -1.70 -1.82", "Sn 0.81 0.65 0.58", "Se 2.57 1.70 -1.26", "Se -1.33 -0.60 1.58", "Sn -1.37 -2.85 0.03", "Sn -3.24 0.47 -0.02", "Se -3.27 -1.76 -1.54", "Se 2.62 -0.69 1.74", "Sn 2.62 -2.82 0.03"], "next_states_found": [{"higher_by_eV": {"HSE06": 0.0}, "net_spin_μB": 1, "structure": "One N lies 1.31 Å from the sheet's middle plane, bridging two atoms, with 2 Se at 1.82 Å and 1 Sn at 2.11 Å. Of the host's atoms, these have drawn apart: Se–Sn from 2.70 to 3.34 Å, Se–Sn from 2.70 to 3.35 Å, Se–Sn from 2.70 to 3.37 Å and Se–Sn from 2.70 to 3.41 Å. The sheet bends by 0.2 Å across the cell."}, {"higher_by_eV": {"HSE06": 0.1}, "net_spin_μB": 1, "structure": "One Sn lies 1.19 Å along the normal and 0.07 Å sideways from a site of Sn, with 1 N at 2.11 Å and 3 Se at 2.51 Å. From it, that site's other neighbours are 3 Se at 3.35 (×2) and 3.63 Å. One N lies 0.89 Å along the normal and 0.38 Å sideways from a site of Sn, with 2 Se at 1.88 Å and 1 Sn at 2.11 Å. Around a taken site of Sn, Se–Se has closed from 3.82 to 3.18 Å. The sheet bends by 0.2 Å across the cell."}]}, {"charge": 1, "method": "HSE06", "net_spin_μB": 0, "structure": "One N lies 1.37 Å from the sheet's middle plane, in a hollow, with 2 Se at 1.86 Å and 1 Sn at 2.08 Å. Of the host's atoms, these have drawn apart: Se–Sn from 2.70 to 3.20 Å, Se–Sn from 2.70 to 3.23 Å, Se–Sn from 2.70 to 3.27 Å and Se–Sn from 2.70 to 3.28 Å. The sheet bends by 0.2 Å across the cell.", "Bader_charges_e": ["N -1.22"], "one_electron_levels_in_the_gap_eV": {"HSE06": ["0.26: filled, 73% on Se, 16% on N, 11% on Sn"], "r²SCAN+rVV10 with spin–orbit coupling": ["0.21 (×2): filled"]}, "charge_correction_eV": 0.56, "nearest_atoms": ["N 0.00 0.00 -1.30", "Se -1.45 1.06 -1.77", "Se 0.20 -1.78 -1.78", "Sn 0.69 0.39 0.62", "Se 2.58 1.47 -1.24", "Se -1.45 -0.85 1.60", "Sn -1.44 -3.02 -0.06", "Sn -3.33 0.25 -0.05", "Se -3.42 -1.98 -1.58", "Se 0.48 2.65 1.76", "Se 2.54 -0.92 1.77", "Sn -1.37 3.71 0.04"], "next_states_found": [{"higher_by_eV": {"HSE06": 0.02}, "net_spin_μB": 0, "structure": "One N lies 1.06 Å from the sheet's middle plane, with 2 Se at 1.85 Å and 1 Sn at 2.07 Å. Of the host's atoms, these have drawn apart: Se–Sn from 2.70 to 3.29 Å (×2) and Se–Sn from 2.70 to 3.66 Å. The sheet bends by 0.2 Å across the cell."}]}, {"charge": 0, "method": "HSE06", "net_spin_μB": 1, "structure": "One N lies 1.01 Å from the sheet's middle plane, with 1 Se at 1.75 Å and 2 Sn at 2.18 Å. Of the host's atoms, these have drawn apart: Se–Sn from 2.70 to 3.43 Å (×2).", "largest_moments_μB": ["N 0.42", "Se 0.30", "Se 0.06", "Se 0.06", "Sn 0.05"], "Bader_charges_e": ["N -1.22"], "one_electron_levels_in_the_gap_eV": {"HSE06": ["0.18: up, filled, 82% on Se, 10% on Sn, 8% on N", "0.31: down, filled, 80% on Se, 11% on Sn, 8% on N", "1.33: down, empty, 59% on Se, 25% on Sn, 17% on N"], "r²SCAN+rVV10 with spin–orbit coupling": ["0.15: filled", "0.25: filled", "0.79: empty"]}, "nearest_atoms": ["N 0.00 0.00 -1.00", "Se 1.11 -0.63 -2.20", "Sn 0.44 1.86 0.05", "Sn -1.39 -1.31 0.05", "Se -1.45 0.84 1.70", "Sn 2.70 -1.56 0.02", "Se -3.33 -0.26 -1.51", "Se -1.44 3.01 -1.51", "Se 2.48 0.68 1.45", "Se 0.65 -2.49 1.45", "Se 2.39 2.86 -1.58", "Se -1.28 -3.50 -1.58", "Sn -3.32 1.91 0.09"], "next_states_found": [{"higher_by_eV": {"HSE06": 0.65}, "net_spin_μB": 1, "structure": "One N lies 1.38 Å from the sheet's middle plane, in a hollow, with 2 Se at 1.86 Å and 1 Sn at 2.08 Å. Of the host's atoms, these have drawn apart: Se–Sn from 2.70 to 3.18 Å (×2) and Se–Sn from 2.70 to 3.27 Å (×2). The sheet bends by 0.2 Å across the cell."}]}, {"charge": -1, "method": "HSE06", "net_spin_μB": 0, "structure": "One N lies 0.98 Å from the sheet's middle plane, with 1 Se at 1.79 Å and 2 Sn at 2.12 Å. Of the host's atoms, these have drawn apart: Se–Sn from 2.70 to 3.33 Å (×2). The sheet bends by 0.2 Å across the cell.", "Bader_charges_e": ["N -1.32"], "one_electron_levels_in_the_gap_eV": {"HSE06": ["0.30: filled, 64% on Se, 23% on N, 13% on Sn", "0.35: filled, 81% on Se, 12% on Sn, 8% on N"], "r²SCAN+rVV10 with spin–orbit coupling": ["0.27 (×2): filled", "0.34 (×2): filled"]}, "charge_correction_eV": 0.54, "nearest_atoms": ["N 0.00 0.00 -1.02", "Se 1.23 -0.71 -2.10", "Sn 0.57 1.72 0.08", "Sn -1.21 -1.36 0.08", "Se -1.35 0.78 1.77", "Se -3.21 -0.33 -1.47", "Se -1.32 2.95 -1.47", "Sn 2.78 -1.60 -0.20", "Se 0.82 -2.58 1.40", "Se 2.65 0.59 1.40", "Se 2.51 2.78 -1.60", "Se -1.16 -3.56 -1.60", "Sn -3.17 1.83 0.14"]}], "lowest_neutral_shapes_of_the_search": [{"method": "r²SCAN+rVV10, roughly, in the small cell", "above_the_lowest_eV": 0.0, "net_spin_μB": 1, "structure": "One N lies 0.94 Å from the sheet's middle plane, with 1 Se at 1.77 Å and 2 Sn at 2.18 Å. Of the host's atoms, these have drawn apart: Se–Sn from 2.71 to 3.43 Å (×2)."}, {"method": "r²SCAN+rVV10, roughly, in the small cell", "above_the_lowest_eV": 1.02, "net_spin_μB": 1, "structure": "One N lies 1.42 Å from the sheet's middle plane, in a hollow, with 2 Se at 1.88 Å and 1 Sn at 2.10 Å. Of the host's atoms, these have drawn apart: Se–Sn from 2.71 to 3.25 Å, Se–Sn from 2.71 to 3.27 Å and Se–Sn from 2.71 to 3.33 Å."}, {"method": "r²SCAN+rVV10, roughly, in the small cell", "above_the_lowest_eV": 1.06, "net_spin_μB": 1, "structure": "One N lies 1.06 Å from the sheet's middle plane, in a hollow, with 2 Se at 1.87 Å and 1 Sn at 2.08 Å. Of the host's atoms, these have drawn apart: Se–Sn from 2.71 to 3.29 Å, Se–Sn from 2.71 to 3.35 Å and Se–Sn from 2.71 to 3.74 Å. The sheet bends by 0.1 Å across the cell."}, {"method": "r²SCAN+rVV10, roughly, in the small cell", "above_the_lowest_eV": 1.36, "net_spin_μB": 1, "structure": "One N lies 0.47 Å from the sheet's middle plane, in a hollow, with 2 Se at 1.87 and 1.98 Å and 1 Sn at 2.04 Å. Of the host's atoms, these have drawn apart: Se–Sn from 2.71 to 3.33 Å."}], "the_same_neutral_atoms_as_another_defect": {"lower_by_eV": {"HSE06": 0.07, "r²SCAN+rVV10": 0.11}, "method": "HSE06", "net_spin_μB": 1, "structure": "One N lies 0.79 Å from the sheet's middle plane, in line with a site of Se along the normal, with 1 Se at 1.80 Å and 3 Sn at 2.26 (×2) and 2.48 Å. Of the host's atoms, these have drawn apart: Se–Sn from 2.70 to 3.46 Å (×2) and Se–Sn from 2.70 to 3.50 Å."}, "run_times": ["r²SCAN+rVV10 single point in our DFT code (36 atoms): 18 s on 4 vCPUs (AMD EPYC).", "r²SCAN+rVV10 rough relaxations of the search, up to eight in turn, in our DFT code, 15 runs (37 atoms): 52 to 626 s each on 4 vCPUs (AMD EPYC).", "relaxations with a learned potential, and not DFT (37 atoms): 15 s on one shared H100.", "relaxations with the learned potential PET-MAD, and not DFT (37 atoms): 127 s on 16 vCPUs (AMD EPYC).", "r²SCAN+rVV10 single point in our DFT code, 6 runs (108 to 109 atoms): 53 to 106 s each on 16 vCPUs (AMD EPYC).", "r²SCAN+rVV10 relaxation in our DFT code, 14 runs (109 atoms): 103 to 629 s each on 16 vCPUs (AMD EPYC, Intel Xeon).", "HSE06 single point in our DFT code (108 atoms): 17 s on one H200.", "HSE06 relaxation in our DFT code, 2 runs (109 atoms): 853 to 1,319 s each on 16 vCPUs (AMD EPYC).", "HSE06 relaxation in our DFT code, 10 runs (109 atoms): 17 to 56 s each on one H200.", "HSE06 relaxation in our DFT code (109 atoms): 29 s on one H100.", "r²SCAN+rVV10 search for a lower electronic state in our DFT code, 7 runs (109 atoms): 157 to 1,060 s each on 16 vCPUs (AMD EPYC, Intel Xeon).", "HSE06 search for a lower electronic state in our DFT code, 5 runs (109 atoms): 48 to 56 s each on one H200.", "HSE06 search for a lower electronic state in our DFT code, in which at least one calculation stopped for want of memory, 2 runs (109 atoms): 3,564 to 4,958 s each on 16 vCPUs (Intel Xeon).", "HSE06 search for a lower electronic state in our DFT code, 2 runs (109 atoms): 794 to 2,526 s each on 60 vCPUs (AMD EPYC, Intel Xeon).", "screened hybrid single point in our DFT code (108 atoms): 58 s on one H200.", "screened hybrid single point with a search for a lower electronic state in our DFT code, 3 runs (109 atoms): 68 to 170 s each on one H200.", "rev-vdW-DF2 single point in our DFT code (108 atoms): 41 s on 16 vCPUs (AMD EPYC).", "rev-vdW-DF2 relaxation with a search for a lower electronic state in our DFT code, 4 runs (109 atoms): 95 to 312 s each on 16 vCPUs (AMD EPYC).", "r²SCAN+rVV10 spin–orbit single point in our DFT code (108 atoms): 20 s on one H200.", "r²SCAN+rVV10 spin–orbit single point with a search for a lower electronic state in our DFT code, 4 runs (109 atoms): 15 to 45 s each on one H200.", "screened hybrid single point with a search for a lower electronic state in our DFT code (109 atoms): 74 s on one H100."]}